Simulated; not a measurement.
{"what": "Modifying a surface, as before an etch: added HBr, on bare bixbyite In₂O₃(111)", "coverage": "18 HBr molecules in the cell, which is 10.1 per nm², or 18 for each (1×1) cell of the unreconstructed face", "series": "The coverage changes, through 1, 3, 6, 9, 12 and 18 in the cell.", "method": "Plane-wave PAW DFT in our DFT code, with a smooth cutoff centred on 570 eV, a Γ-centred 2×2 mesh, a dipole correction, and Gaussian smearing of 0.02 eV, extrapolated to zero. Slabs and gases were relaxed in r²SCAN+rVV10. RPBE, rev-vdW-DF2 and HSE06 are single points on the r²SCAN+rVV10 structures and lattice, and of those only rev-vdW-DF2 has dispersion. The cell keeps the untreated lattice, so a modified layer can be strained. Energies have no zero-point, thermal or spin–orbit terms, and none is a barrier. Each slab's energy had a search for lower electronic states, spin-polarised ones included (a lighter one in HSE06). Each gas is the lowest of a few shapes, in each functional's own lowest spin, which needn't be the measured ground state.", "starting_surface": "In₄₈O₇₂, over 177.7 Å². The slab was cut from the bulk crystal, with 3 trilayers, of which the lowest is held. Its back is bare and relaxed.", "search": "Basin hopping with short anneals, on the learned potentials PET-MAD-XS and PET-MAD-S (1.6), which have no spin, tried 14,115 structures, with the added atoms on the surface, in its bonds and beneath it. From the lowest, 200 more were tried on another learned potential. In at least one round the lowest there didn't count, as part of its layer had come off or stood too high. The lowest structures at a neighbouring coverage (after a further search) and with other added elements were also tried here, first on a learned potential. The surface's own atoms could move, but none was added or lost. A structure didn't count if a molecule had come off (but for a hydride that hydrogen bonds hold), if two like added atoms had bonded, if one lay among the held atoms, or if it stood over 6 Å above the starting top. DFT calculated 20 of them and relaxed 14, with PET-MAD-S choosing the optimiser's steps. The lowest in this cell needn't be the real surface's form, nor one that it can reach.", "known_errors": "This surface's values haven't been checked against measurements. On elemental metals, r²SCAN+rVV10 overbound 14 measured adatoms by a mean 12% of their bonds (0.41 eV), and RPBE erred by 5%. Against nine measured enthalpies of reactions among main-group gases, the bare electronic energies were off by a mean 2% (0.16 eV) in r²SCAN+rVV10, 8% in RPBE, 5% in rev-vdW-DF2 and 2% in HSE06. Against four of tungsten's fluorides, which also lack spin–orbit coupling, r²SCAN+rVV10 overbound by a mean 7% (0.9 eV). Removal energies haven't been checked against measurements, and aren't etch rates. They can jump by several eV between coverages, with how well the hole heals. Of about 1,600 whose remaining atoms another calculation also reached, a fifth were over 10% lower with the rest in its lowest known form. RPBE's removal energies can be far below the others'. In one test each on Si, TiN and HfO₂, relaxing the slabs in RPBE at its own volume raised them by 1, 5 and 19% (up to 0.65 eV), which closed under a fifth of that difference. A second search, twice as hard and from another seed, ended over 0.05 eV a cell above or below the first in 3 of 78 plain overlayers, and in 33 of 76 rebuilt layers. Those 33 differed by a median 3% of the mean reaction energy (0.04 eV), and four by over 10%. On the same structures and one k-point, VASP differed from our DFT code by a mean 0.7% in both 173 reaction energies (0.01 eV) and 100 removal energies (0.03 eV). Lower structures can still have been missed. A rebuilt layer's shift of levels depends on the structure that its search ended in, which all the methods share. In 76 such layers a second search moved it by a mean 22% (0.24 eV) in r²SCAN+rVV10, and by up to 2 eV, with a change of sign. It moved 78 plain overlayers' shifts by a mean 4%, and seven of those by 0.05 to 0.5 eV.", "lowest_structure_in_r²SCAN+rVV10": "Back bonds broken in the cell: 15. Added atoms that lie beneath a neighbour, other than H on N, O or a halogen: 2. Atoms other than H, N, O, S and halogens that lie over 1.2 Å from the starting places that they best match: 3 In (up to 5.5 Å; 3 lifted by over 1.5 Å, and at most 4.3). Still whole: 0 of the 18 HBr. Formed, and still on the surface: 1 H₃O⁺.", "reaction_energies_eV (negative is downhill)": [{"reaction": "HBr(g) → HBr(surface, split or whole)", "mean_from_the_starting_surface": {"r²SCAN+rVV10": -1.52, "RPBE": -0.89, "rev-vdW-DF2": -1.33, "HSE06": -1.29}, "methods_on_its_sign": "they agree", "mean_from_12_to_18_in_the_cell": {"r²SCAN+rVV10": -0.85, "RPBE": -0.32, "rev-vdW-DF2": -0.74, "HSE06": -0.66}}], "taking_off_an_atom": {"about": "The energy to take one atom of the surface into the gas, alone or with ligands from within 5 Å. PET-MAD-S ranked up to 12 unlike atoms that have enough within that reach, mostly with only their own and the nearest others, and DFT relaxed what the easiest of those left behind. That had no further search, so each value is an upper bound on its reaction's energy in this cell. A lone atom was taken from a modified site. Bonds and moves are net changes, since a like atom can drop into the hole. Only these products were tried.", "from_this_surface": [{"leaves_as": "InBr₃(g)", "its_unpaired_electrons_in_r²SCAN+rVV10": 0, "energy_eV": {"r²SCAN+rVV10": 1.29, "RPBE": -0.06, "rev-vdW-DF2": 1.11, "HSE06": 0.48}, "methods_on_the_sign": "they disagree, though the two with dispersion agree", "bonds_cut": {"In–Br": 1}, "net_bonds_gained_by_the_rest": {"In–Br": 1}, "its_ligands": "It had 3 of its 3 ligands already.", "atoms_tried": 3, "largest_move_of_the_rest_Å": 1.36}, {"leaves_as": "H₂O(g)", "its_unpaired_electrons_in_r²SCAN+rVV10": 0, "energy_eV": {"r²SCAN+rVV10": 1.22, "RPBE": 0.64, "rev-vdW-DF2": 1.07, "HSE06": 0.96}, "methods_on_the_sign": "they agree", "bonds_cut": {"O–H": 1}, "net_bonds_gained_by_the_rest": {"Br–H": 1}, "its_ligands": "It had 2 of its 2 ligands already.", "atoms_tried": 1, "largest_move_of_the_rest_Å": 0.86}]}, "the_modified_layer": {"about": "All in r²SCAN+rVV10, as means over each group. For the surface's own atoms, two numbers are the values before and after the modification. Bonds are judged by distance. A back bond joins two of the starting surface's atoms, other than H and terminal groups, and counts as broken once it's 25% longer or another atom has gone into it. ICOHP (more negative for a stronger covalent bond, and not a bond energy) and the bond order ICOBI come from our DFT code's own, still provisional projection, and compare only between bonds of the same elements. Bader's charges are left out where their basins are in doubt. Löwdin's depend on the projection, and show only trends.", "added_atoms": [{"atoms": "13 Br, bonded to 1 In", "height_over_those_Å": 1.1, "Bader_charge_e": -0.54, "Löwdin_charge_e": -0.27, "Br–In": {"length_Å": 2.552, "range_Å": [2.43, 2.64], "ICOHP_eV": -4.78, "ICOBI": 0.75}}, {"atoms": "2 Br, bonded to 2 In", "height_over_those_Å": 1.54, "Bader_charge_e": -0.56, "Löwdin_charge_e": -0.15, "Br–In": {"length_Å": 2.745, "range_Å": [2.68, 2.87], "ICOHP_eV": -3.08, "ICOBI": 0.45}}, {"atoms": "1 Br, bonded to 3 In", "height_over_those_Å": 1.95, "Bader_charge_e": -0.55, "Löwdin_charge_e": -0.14, "Br–In": {"length_Å": 2.921, "range_Å": [2.74, 3.11], "ICOHP_eV": -2.24, "ICOBI": 0.35}}, {"atoms": "1 Br, bonded to 3 In, with at least one of those over 0.6 Å above it", "height_over_those_Å": 0.59, "Bader_charge_e": -0.59, "Löwdin_charge_e": -0.12, "Br–In": {"length_Å": 2.836, "range_Å": [2.76, 2.99], "ICOHP_eV": -2.48, "ICOBI": 0.36}}, {"atoms": "1 Br, bonded to 1 In, with at least one of those over 0.6 Å above it", "height_over_those_Å": -0.73, "Bader_charge_e": -0.6, "Löwdin_charge_e": -0.31, "Br–In": {"length_Å": 2.602, "ICOHP_eV": -4.16, "ICOBI": 0.63}}, {"atoms": "18 H, bonded to 1 O", "height_over_those_Å": 0.58, "Bader_charge_e": 0.61, "Löwdin_charge_e": 0.38, "H–O": {"length_Å": 0.986, "range_Å": [0.97, 1.05], "ICOHP_eV": -8.82, "ICOBI": 0.73}}], "lowest_and_highest_added_atom_over_the_starting_top_Å": [-2.07, 5.49], "mean_distance_to_the_nearest_like_added_atom_Å": {"H": 2.59, "Br": 3.72}, "the_surface's_atoms": [{"atoms": "7 In, bonded to 1 Br of the added atoms", "rise_Å": 0.12, "Bader_charge_e": [1.9, 1.91], "change_of_Löwdin_charge_e": -0.11, "back_bonds_an_atom": {"before": 5.1, "kept": 5.0, "broken": 0.1}, "kept_back_bonds": {"to": "O", "length_Å": [2.158, 2.183], "ICOHP_eV": [-3.78, -3.43], "ICOBI": [0.473, 0.4]}}, {"atoms": "3 In, bonded to 2 Br of the added atoms", "rise_Å": 0.14, "Bader_charge_e": [1.89, 1.87], "change_of_Löwdin_charge_e": -0.17, "back_bonds_an_atom": {"before": 5.0, "kept": 4.7, "broken": 0.3}, "kept_back_bonds": {"to": "O", "length_Å": [2.148, 2.213], "ICOHP_eV": [-3.79, -3.15], "ICOBI": [0.478, 0.377]}}, {"atoms": "1 lifted In, bonded to 3 Br of the added atoms", "rise_Å": 4.06, "Bader_charge_e": [1.91, 1.59], "change_of_Löwdin_charge_e": -0.44, "back_bonds_an_atom": {"before": 5.0, "kept": 1.0, "broken": 4.0}, "kept_back_bonds": {"to": "O", "length_Å": [2.308, 2.134], "ICOHP_eV": [-2.4, -3.67], "ICOBI": [0.296, 0.459]}}, {"atoms": "2 lifted In, bonded to 4 Br of the added atoms", "rise_Å": 4.07, "Bader_charge_e": [1.9, 1.51], "change_of_Löwdin_charge_e": -0.53, "back_bonds_an_atom": {"before": 5.0, "kept": 0.5, "broken": 4.5}, "kept_back_bonds": {"to": "O", "length_Å": [2.152, 2.279], "ICOHP_eV": [-3.93, -2.69], "ICOBI": [0.513, 0.33]}}, {"atoms": "14 O, bonded to 1 H of the added atoms", "rise_Å": 0.04, "Bader_charge_e": [-1.26, -1.27], "change_of_Löwdin_charge_e": 0.06, "back_bonds_an_atom": {"before": 3.2, "kept": 2.6, "broken": 0.6}, "kept_back_bonds": {"to": "In", "length_Å": [2.149, 2.2], "ICOHP_eV": [-3.97, -3.2], "ICOBI": [0.498, 0.365]}}, {"atoms": "1 lifted O, bonded to 1 H of the added atoms", "rise_Å": 2.84, "Bader_charge_e": [-1.28, -1.27], "change_of_Löwdin_charge_e": 0.02, "back_bonds_an_atom": {"before": 4.0, "kept": 2.0, "broken": 2.0}, "kept_back_bonds": {"to": "In", "length_Å": [2.222, 2.138], "ICOHP_eV": [-3.15, -3.82], "ICOBI": [0.39, 0.455]}}, {"atoms": "1 lifted O, bonded to 3 H of the added atoms", "rise_Å": 5.84, "Bader_charge_e": [-1.26, -1.19], "change_of_Löwdin_charge_e": 0.28, "back_bonds_an_atom": {"before": 3.0, "kept": 0.0, "broken": 3.0}}], "broken_back_bonds_in_the_cell": 15, "held_by_hydrogen_bonds_alone": {"H₃O⁺": 1}}, "levels_eV": {"about": "The edges are the highest filled and lowest empty levels on the mesh, from the vacuum over the top face. The whole slab's are often states of its untreated back, so the upper half's take only levels with a third or more of their weight above about the starting slab's middle, and can jump by 1 eV or more as a level crosses that share. They are a thin slab's, which may be surface states, and aren't the bulk's ionisation energy or electron affinity.", "edges": {"r²SCAN+rVV10": {"before": {"whole_slab": [-6.5, -5.09], "upper_half": [-6.5, -5.09]}, "after": {"whole_slab": [-7.39, -6.51], "upper_half": [-7.39, -5.09]}}, "HSE06": {"before": {"whole_slab": [-7.18, -4.8], "upper_half": [-7.18, -4.8]}, "after": {"whole_slab": [-7.89, -6.33], "upper_half": [-7.89, -4.87]}}}, "rise_of_the_vacuum_level_over_the_held_atoms'_potential": {"r²SCAN+rVV10": 1.67, "RPBE": 1.65, "rev-vdW-DF2": 1.43, "HSE06": 1.79}}, "other_structures": {"others_that_r²SCAN+rVV10_relaxed_to_within_0.01_to_0.2_eV_a_cell": 3, "some_with_other_sites_or_bonds (which needn't be the next lowest)": [{"r²SCAN+rVV10_energy_above_this_one_eV_a_cell": 0.03, "added_atoms": "18 H bonded to 1 O; 12 Br bonded to 1 In; 3 Br bonded to 3 In; 2 Br bonded to 1 In, with at least one of those over 0.6 Å above it; 1 Br bonded to 2 In. Broken bonds of the surface's own: 14."}]}, "structure": {"about": "Relaxed in r²SCAN+rVV10, in Cartesian Å, and without its 40 deepest atoms.", "cell": [[14.324, 0.0, 0.0], [-7.162, 12.405, 0.0], [0.0, 0.0, 27.0]], "added": ["Br 6.17 8.42 15.44", "H 6.53 6.49 15.32", "H 7.68 5.29 15.11", "Br 1.73 5.21 15.06", "Br 9.66 4.44 14.95", "H 6.17 5.03 14.60", "Br -2.02 7.40 14.18", "Br 5.26 3.66 13.10", "Br 6.44 11.26 12.98", "Br 1.87 1.50 12.87", "Br 3.81 7.67 12.55", "Br 8.04 7.02 12.47", "Br -1.66 3.66 12.41", "Br 8.80 3.08 11.75", "Br 6.75 0.12 11.61", "H -3.41 7.35 11.39", "Br -3.12 9.55 11.11", "Br 1.94 4.87 11.01", "Br 2.58 10.94 11.00", "H 5.67 11.48 10.99", "H 0.02 1.96 10.93", "H 3.38 1.53 10.78", "Br 0.16 7.98 10.75", "H 11.07 2.53 10.65", "H -5.42 10.98 10.53", "H -1.84 4.82 10.48", "H 3.92 8.13 10.40", "H 6.64 8.01 10.38", "H -1.93 11.83 10.22", "H 8.80 5.18 10.13", "H 6.36 2.36 9.91", "Br 5.83 5.49 9.82", "Br 8.68 7.96 8.69", "H -4.57 9.71 8.40", "H 6.96 5.94 7.90", "H 5.82 2.86 7.87"], "others": ["O 6.71 5.46 15.31", "In 2.78 3.77 13.40", "In 11.03 5.55 13.15", "In 6.13 8.73 12.82", "O -3.46 6.39 11.19", "O 6.30 8.90 10.55", "O -5.45 11.82 10.06", "O 5.55 11.61 10.02", "O 0.04 1.97 9.96", "O 3.49 1.75 9.84", "O 11.06 2.27 9.71", "O -1.86 4.92 9.50", "O 3.84 8.17 9.41", "O 9.14 4.96 9.24", "O -1.97 11.75 9.23", "In 10.94 0.08 9.17", "In 8.86 2.87 9.16", "In 1.88 2.91 9.07", "O 6.80 2.19 9.06", "In -3.55 6.27 9.06", "In 7.25 0.01 9.03", "In -7.12 12.39 8.90", "In -1.75 9.55 8.86", "In 1.99 9.17 8.82", "In 3.56 6.06 8.80", "In 5.41 9.63 8.78", "In -0.19 6.17 8.72", "In -3.91 12.34 8.70", "In -1.48 2.96 8.67", "O 0.27 10.33 8.46", "O -1.96 7.49 8.39", "O 9.14 0.82 8.37", "O 1.69 6.96 8.30", "O 0.29 4.04 8.13", "O 3.62 10.66 8.10", "O 3.16 4.15 8.07", "O -3.84 10.25 8.05", "O 12.62 0.95 7.92", "O 7.04 10.60 7.87", "O 1.61 1.08 7.85", "O 8.88 3.20 7.02", "O 7.10 5.99 6.93", "O 5.58 3.07 6.93", "O 10.75 5.90 6.85", "O 6.88 0.10 6.79", "O 3.85 6.43 6.67", "O 5.21 9.00 6.59", "O -1.93 3.41 6.58", "O -1.62 9.54 6.57", "O 1.88 9.06 6.57", "O -3.28 12.40 6.56", "O -0.30 6.26 6.52", "In 8.74 1.13 6.21", "In 0.27 10.46 6.17", "In 8.98 6.97 6.17", "In -2.04 7.43 6.15", "In 1.77 6.96 6.12", "In 3.80 4.28 6.12", "In 3.56 10.32 5.99", "In 0.04 4.18 5.97", "In -3.55 10.33 5.95", "In 7.21 4.07 5.91", "In 6.88 10.20 5.85", "In 12.56 1.34 5.81", "In 10.52 4.01 5.80", "In 2.04 0.86 5.77", "In 5.40 1.22 5.75", "In 5.58 7.12 5.72", "O 0.28 2.00 5.48", "O -5.59 11.15 5.47", "O 5.29 11.67 5.46", "O 1.98 11.65 5.37", "O -3.91 8.28 5.37", "O 1.94 4.88 5.30", "O 10.53 1.84 5.24", "O 7.48 8.16 5.23", "O 3.52 2.37 5.21", "O 8.81 5.16 4.95", "O 5.50 5.01 4.94", "O 7.26 2.16 4.93"]}, "run_times": ["r²SCAN+rVV10 relaxation of the starting surface in our DFT code, with other functionals' single points (120 atoms): 1,735 s on 16 vCPUs (Intel Xeon).", "r²SCAN+rVV10 relaxations of a gas in our DFT code, with other functionals' single points, 3 runs (2 to 4 atoms): 99 to 800 s each on 8 vCPUs (AMD EPYC).", "relaxations with the treatment undone, on the learned potential PET-MAD-S (1.6): 34 s on 16 vCPUs (Intel Xeon 6975P-C).", "HSE06 single points in our DFT code, from r²SCAN+rVV10's states (120 atoms): 53 s on one H200.", "basin hopping on the learned potentials PET-MAD-XS and PET-MAD-S (1.6), 2 runs (156 atoms): 6,223 to 11,933 s each on 16 vCPUs (AMD EPYC, Intel Xeon).", "basin hopping on the learned potentials PET-MAD-XS and PET-MAD-S (1.6) (156 atoms): 6,762 s on 32 vCPUs (Intel Xeon).", "random changes to structures, with no calculation: 11 s on 4 vCPUs (Intel Xeon).", "relaxations with a learned potential, and not DFT, 3 runs (156 atoms): 2 to 41 s each on one shared H100.", "r²SCAN+rVV10 relaxations of a coverage's candidates in our DFT code, with other functionals' single points (156 atoms): 9,444 s on 16 vCPUs (Intel Xeon 6975P-C).", "r²SCAN+rVV10 relaxations of the surfaces that products leave behind, in our DFT code, with other functionals' single points (152 atoms): 3,162 s on 16 vCPUs (AMD EPYC).", "HSE06 single points in our DFT code, from r²SCAN+rVV10's states (156 atoms): 5,931 s on 32 vCPUs (Intel Xeon)."]}